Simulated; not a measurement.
{"formula": "Sc2Au2Ga", "space_group": "P4/mbm", "property": "Mössbauer parameters", "of": {"nucleus": "197Au"}, "method": {"name": "r²SCAN", "program": "dft", "known_error": "Those of linear gold(I) were 11 to 38% too small, and those of square-planar gold(III) up to 1.9 mm/s off, most of all where the measured one is near zero."}, "notes": ["Spin–orbit coupling is left out, which can move the gradients at and beside Au. In our tests it moved some heavy elements' by next to nothing, and Bi's in Bi₂Se₃ by over half.", "Where the asymmetry is near 1, the signs and Vzz's axis say little.", "The line was fitted to shifts from −1.47 to +2.45 mm/s, so one outside that range may be further off."], "structure": {"cell": {"a": 7.451, "c": 3.493}, "sites": [["Sc", "4g", 0.1675, 0.6675, 0], ["Au", "4h", 0.3668, 0.8668, 0.5], ["Ga", "2b", 0, 0, 0.5]], "relaxed_in": "r²SCAN", "starting_structure": "a calculated one from the Alexandria database"}, "values": {"sites": {"Au": {"isomer_shift_mm_per_s": null, "quadrupole_splitting_mm_per_s": 2.02, "Vzz_1e21_V_per_m2": 16.6, "asymmetry": 0.99}}}, "ground_state": {"method": "r²SCAN", "program": "dft", "energy_above_hull_meV_per_atom": 86, "magnetic_order": "none"}, "notes_on_the_results": {"notes": ["The parameters are for atoms at rest. Velocities are for the γ ray of 77.3 keV. The splitting has the sign of eQVzz, for the ground level's tabulated quadrupole moment Q of +547 mb (Stone, IAEA, INDC(NDS)-0833, 2021).", "At Au the isomer shift comes out as +6.38 mm/s.", "At Au the asymmetry is so near 1 that the quadrupole splitting and Vzz have no sign.", "By Löwdin's projections in the DFT code, Au's d orbitals hold 9.56 electrons, and dxy + dx²−y² − (dxz + dyz)/2 − dz² is +0.02, with z along the axis of Vzz. These counts move charge from anions to cations, so they compare only between sites with like neighbours, and to about 0.03 electron. A positive imbalance makes Vzz more positive, but uneven p orbitals, which aren't counted, often outweigh it.", "The isomer shift is against a source in Pt, from the density at the nucleus by a straight line that is fitted to the measured shifts of 12 sites. It misses those by nearly a fifth of their range, so the shift isn't given as a value."]}, "run_times": {"this_property": ["r²SCAN single point with electric field gradients (10 atoms, 2,106 k-points): 2.3 min on 4 vCPUs (Intel Xeon).", "r²SCAN single point with electric field gradients on a coarser k-mesh as a check (10 atoms, 980 k-points): 72 s on 4 vCPUs (Intel Xeon).", "r²SCAN single point (10 atoms, 448 k-points): 42 s on 4 vCPUs (Intel Xeon).", "Together these used 17 vCPU-minutes."]}}